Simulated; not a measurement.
{"formula": "VTeS2", "space_group": "P2/m", "property": "Bader charges", "method": {"name": "r²SCAN+rVV10, with Bader's analysis of the density", "program": "our DFT code", "known_error": "In our tests on over 100 crystals, our DFT code's and VASP's mean charges of an element differed by 0.01 e in the median, and by about 0.3 e at most, in perchlorates, where our DFT code's match a calculation with all the electrons."}, "notes": ["A Bader charge is not an oxidation state: in a salt it's usually smaller, and in an alloy it also counts how the atoms share the space.", "Our own script averages the atoms' charges, and gives any maximum of the density on a bond between two like atoms of a non-metal or metalloid to those atoms.", "Electrons between the atoms, as in an electride, count as an atom's unless the density has a maximum there.", "The values leave out spin–orbit coupling.", "The remaining notes are on the crystal's structure and ground state.", "Without a U, r²SCAN+rVV10 can turn an insulating sulfide or selenide with moments into a metal, as r²SCAN did GaV₄S₈ in our tests, though most such metals had no gap in HSE06 either.", "r²SCAN+rVV10 can give a metal moments that are too large, or that the real one lacks, and can choose the wrong order."], "caution": "The crystal's structure or ground state is in some doubt; see the notes after the results.", "values": {"mean_charges_e": {"V": 1.56, "Te": 0.07, "S": -0.81}, "mean_basin_volumes_Å3": {"V": 8.5, "Te": 35.0, "S": 22.9}}, "structure": {"cell": {"a": 5.606, "b": 3.176, "c": 10.17, "beta": 99.29}, "sites": [["V", "1a", 0, 0, 0], ["V", "1e", 0.5, 0.5, 0], ["Te", "2m", 0.2485, 0, 0.5514], ["S", "2m", 0.3732, 0, 0.144], ["S", "2n", 0.1248, 0.5, 0.856]], "relaxed_in": "r²SCAN+rVV10", "starting_structure": "a calculated one from the Alexandria database"}, "ground_state": {"method": "r²SCAN+rVV10", "program": "our DFT code", "energy_above_hull_meV_per_atom": 66, "magnetic_order": "ferromagnetic", "kind_of_order_is_decided_in_this_method": false}, "notes_on_the_results": {"notes": ["The remaining notes are on the crystal's structure and ground state.", "The magnetic order is undecided, since the lowest states are too close to rank with confidence."]}, "run_times": {"this_property": ["Our DFT code, r²SCAN+rVV10 single point with Bader charges (8 atoms, 512 k-points, spin-polarised): 53 s on 16 vCPUs (AMD EPYC)."]}}